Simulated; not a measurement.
{"formula": "C17H17BrO5", "space_group": "P2_1", "property": "spin–orbit splittings at the band edges", "method": {"name": "r²SCAN with spin–orbit coupling", "program": "dft", "known_error": "In our tests on 11 semiconductors with no atom heavier than tellurium, r²SCAN's split-off energies were typically 5% under the measured ones (in Carrier and Wei, arXiv:cond-mat/0403409), while its gaps are usually too narrow, and its spin splittings have had only one test against measurement (Sakano et al., arXiv:1205.3005)."}, "notes": ["The bands, and so the gap, were made self-consistent with spin–orbit coupling, with no atom moved.", "Coordinates of k are in the reciprocal axes of the conventional cell.", "The remaining notes are on the crystal's structure and ground state.", "In a crystal of molecules, the gap in r²SCAN+rVV10 was typically 35 to 45% narrower than by G₀W₀ in our tests."], "structure": {"cell": {"a": 7.282, "b": 9.179, "c": 11.758, "beta": 107.71}, "sites": [["C", "2a", 0.0074, 0, 0.1751], ["C", "2a", 0.015, 0.2721, 0.7219], ["C", "2a", 0.0363, 0.4259, 0.7367], ["C", "2a", 0.0424, 0.6922, 0.1813], ["C", "2a", 0.0791, 0.8114, 0.6774], ["C", "2a", 0.0809, 0.9337, 0.0831], ["C", "2a", 0.1017, 0.5311, 0.659], ["C", "2a", 0.1362, 0.6697, 0.7409], ["C", "2a", 0.1668, 0.7835, 0.1244], ["C", "2a", 0.2969, 0.4848, 0.6465], ["C", "2a", 0.3901, 0.3257, 0.2015], ["C", "2a", 0.3983, 0.3275, 0.321], ["C", "2a", 0.4479, 0.0619, 0.6543], ["C", "2a", 0.4552, 0.0624, 0.7736], ["C", "2a", 0.4642, 0.4438, 0.1559], ["C", "2a", 0.4788, 0.4453, 0.3941], ["C", "2a", 0.4923, 0.4446, 0.5232], ["H", "2a", 0.0081, 0.0993, 0.5091], ["H", "2a", 0.0402, 0.4264, 0.9999], ["H", "2a", 0.0669, 0.3085, 0.3835], ["H", "2a", 0.0934, 0.1607, 0.8859], ["H", "2a", 0.0917, 0.9002, 0.741], ["H", "2a", 0.1159, 0.5915, 0.2192], ["H", "2a", 0.175, 0.8358, 0.6244], ["H", "2a", 0.1881, 1.0047, 0.0637], ["H", "2a", 0.1902, 0.7252, 0.0491], ["H", "2a", 0.286, 0.6702, 0.7976], ["H", "2a", 0.3076, 0.8, 0.1901], ["H", "2a", 0.3292, 0.2333, 0.1455], ["H", "2a", 0.3414, 0.2355, 0.3574], ["H", "2a", 0.3758, 0.1508, 0.5975], ["H", "2a", 0.3969, 0.1533, 0.8102], ["H", "2a", 0.3986, 0.0206, 0.426], ["H", "2a", 0.4718, 0.8369, 0.4369], ["O", "2a", 0.0251, 0.6425, 0.8256], ["O", "2a", 0.047, 0.0452, 0.4486], ["O", "2a", 0.0509, 0.2072, 0.6391], ["O", "2a", 0.3047, 0.4867, 0.5348], ["O", "2a", 0.4335, 0.4543, 0.7322], ["Br", "2a", 0.4596, 0.4407, 0.9935]], "relaxed_in": "r²SCAN+rVV10", "starting_structure": "a measured one from the Crystallography Open Database"}, "values": {"r²SCAN_gap_without_the_coupling_eV": 3.77, "r²SCAN_gap_with_the_coupling_eV": 3.77, "valence_top_at": "zone-boundary point k = (0.5, 0, −0.5)", "conduction_bottom_at": "zone-boundary point k = (0.5, 0, −0.5)", "valence_spin_splitting_meV": 2, "valence_spin_splitting_coefficient_α_eV_Å": 0.05, "conduction_spin_splitting_meV": 0, "conduction_spin_splitting_coefficient_α_eV_Å": "under 0.05"}, "ground_state": {"method": "r²SCAN+rVV10", "program": "dft", "energy_above_hull_meV_per_atom": 213, "magnetic_order": "none"}, "notes_on_the_results": {"notes": ["Without the coupling, neither edge is a threefold level that lies clear of the other bands, so no split-off energy is given.", "Spins at the valence edge: the band's two branches lie 2.3 meV apart. The edge lies 0.025 Å⁻¹ from the zone-boundary point k = (0.5, 0, −0.5), where time reversal makes them meet, and under 1 meV higher than the band there. Near that point they part by 2αk, with a linear coefficient α of 0.05 eV Å along [1 0 −2] and next to nothing across it. The spins keep mostly to one axis, along [0 0 1]. Their component along it makes up 100% of their squared length, with each direction of k weighted by its splitting squared. Rashba's pattern makes up 2% of the spins' squared length, with the same weights.", "Spins at the conduction edge: the band's two branches lie within 1 meV of each other. Near the zone-boundary point k = (0.5, 0, −0.5) they have no splitting that is linear in k, or one with a coefficient under 0.05 eV Å."]}, "run_times": {"this_property": ["r²SCAN single point, 2 runs (80 atoms): 20 s (16 k-points) and 50 s (48 k-points) on 16 vCPUs (Intel Xeon).", "r²SCAN single point with band energies, 2 runs (80 atoms, 16 k-points): 31 s (bands at 62 k-points) and 34 s (bands at 5 k-points) on 16 vCPUs.", "r²SCAN+SOC single point with band energies (80 atoms, 16 k-points, with a search for the band edges over many further k-points): 5.9 min on 16 vCPUs (Intel Xeon).", "Together these used 2.2 vCPU-hours."]}}